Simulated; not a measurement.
{"formula": "SrIr3Sn2", "space_group": "P6/mmm", "property": "Mössbauer parameters", "of": {"nucleus": "193Ir"}, "method": {"name": "r²SCAN", "program": "dft", "known_error": "These runs use's own PAW data, which differ from the ground state's."}, "notes": ["Spin–orbit coupling is left out, which can move the gradients at and beside Ir and Sn. In our tests it moved some heavy elements' by next to nothing, and Bi's in Bi₂Se₃ by over half."], "values": {"sites": {"Ir": {"isomer_shift_mm_per_s": -0.91, "quadrupole_splitting_mm_per_s": 1.25, "Vzz_1e21_V_per_m2": 8.1, "asymmetry": 0.07, "Vzz_axis": "along c"}}}, "structure": {"cell": {"a": 5.868, "c": 4.092}, "sites": [["Sr", "1a", 0, 0, 0], ["Ir", "3g", 0.5, 0, 0.5], ["Sn", "2c", "1/3", "2/3", 0]], "relaxed_in": "r²SCAN", "starting_structure": "a calculated one from the Alexandria database"}, "ground_state": {"method": "r²SCAN", "program": "dft", "energy_above_hull_meV_per_atom": 89, "magnetic_order": "none"}, "notes_on_the_results": {"notes": ["The parameters are for atoms at rest. Velocities are for the γ ray of 73 keV. The splitting has the sign of eQVzz, for the ground level's tabulated quadrupole moment Q of +751 mb (Stone, IAEA, INDC(NDS)-0833, 2021).", "At Ir, a coarser mesh of k-points changes the quadrupole splitting by 0.08 mm/s.", "By Löwdin's projections in the DFT code, Ir's d orbitals hold 8.22 electrons, and dxy + dx²−y² − (dxz + dyz)/2 − dz² is −0.03, with z along the axis of Vzz. These counts move charge from anions to cations, so they compare only between sites with like neighbours, and to about 0.03 electron. A positive imbalance makes Vzz more positive, but uneven p orbitals, which aren't counted, often outweigh it.", "The isomer shift is against Ir metal, from the density at the nucleus by a straight line that is fitted to the measured shifts of 7 sites. So few sites make the known error itself unsure, and five of them are complex ions, which we calculated in salts of our own choice."]}, "run_times": {"this_property": ["r²SCAN single point with electric field gradients (6 atoms, 3,920 k-points): 73 s on 4 vCPUs (Intel Xeon).", "r²SCAN single point with electric field gradients on a coarser k-mesh as a check (6 atoms, 1,936 k-points): 33 s on 4 vCPUs (Intel Xeon).", "r²SCAN single point (6 atoms, 972 k-points): 15 s on 4 vCPUs (Intel Xeon).", "Together these used 8.1 vCPU-minutes."]}}